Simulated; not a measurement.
{"formula": "BaSr3Cu2Co2O12", "space_group": "Cmm2", "property": "band gap", "method": {"name": "HSE06, without phonons or spin–orbit coupling", "program": "dft", "known_error": "In our tests HSE06 left no gap in two magnets that are measured to have one of about 1 eV or more."}, "notes": ["The calculation keeps the crystal's symmetry, so it could miss a gap that needs orbitals or charges to order, or atoms to pair.", "The remaining notes are on the crystal's structure and ground state.", "r²SCAN+U can choose the wrong magnetic order, or give one to a crystal that really has none."], "caution": "Some of these results are doubtful; see the notes after them.", "structure": {"cell": {"a": 10.885, "b": 10.906, "c": 7.795}, "sites": [["Ba", "4d", 0.2489, 0, 0.0003], ["Sr", "4d", 0.2466, 0, 0.4918], ["Sr", "4e", 0, 0.2475, 0.003], ["Sr", "4e", 0, 0.2475, 0.493], ["Cu", "2a", 0, 0, 0.2481], ["Cu", "2a", 0, 0, 0.7458], ["Cu", "4c", 0.25, 0.25, 0.248], ["Co", "2b", 0, 0.5, 0.2482], ["Co", "2b", 0, 0.5, 0.7396], ["Co", "4c", 0.25, 0.25, 0.7436], ["O", "2a", 0, 0, 0.4983], ["O", "2a", 0, 0, 0.9964], ["O", "2b", 0, 0.5, 0.0156], ["O", "2b", 0, 0.5, 0.4845], ["O", "4c", 0.25, 0.25, 0.4923], ["O", "4c", 0.25, 0.25, 1.0014], ["O", "8f", 0.1187, 0.3784, 0.742], ["O", "8f", 0.1225, 0.3745, 0.254], ["O", "8f", 0.1225, 0.1269, 0.2542], ["O", "8f", 0.1286, 0.1318, 0.7426]], "relaxed_in": "r²SCAN+U (U = 2.3 eV on Co)", "starting_structure": "a calculated one from the Materials Project"}, "values": {"band_gap_eV": 0.0, "sizes_of_the_largest_moments_within_atomic_spheres_μB": {"Co": 2.67, "Cu": 0.85, "O": 0.26}}, "ground_state": {"method": "r²SCAN+U", "program": "dft", "energy_above_hull_meV_per_atom": 130, "band_gap_eV": 0.0, "magnetic_order": "antiferromagnetic"}, "notes_on_the_results": {"notes": ["Those differ slightly, which adds to the error of any difference between the runs, and can by itself fail a check.", "HSE06's state is the lower of two that were found with the d or f orbitals filled differently, by 4 meV per atom.", "HSE06's run for the gap ends with other moments than the ground state's: the moment on one Cu goes from 0.09 to 0.44 μB.", "The remaining notes are on the crystal's structure and ground state.", "The crystal comes out as a metal with its U, which suits insulators: a U favours moments, and an order of charges or orbitals that would open a gap can be missed."]}, "run_times": {"this_property": ["HSE06 single point with band energies, 2 runs (80 atoms, 8 k-points, bands at 3 k-points, spin-polarised): 6.0 to 6.6 min each on 32 vCPUs (Intel Xeon).", "PBEsol+U single point, 4 runs (80 atoms, 4 k-points, spin-polarised): 79 s to 2.4 min each on 4 vCPUs (Intel Xeon), summing to 8.2 min.", "PBEsol+U search for the lowest filling of the orbitals (80 atoms, 4 k-points, spin-polarised, light settings): 7.7 min on 16 vCPUs (Intel Xeon).", "PBEsol+U single point, 2 runs (80 atoms, 4 k-points, spin-polarised): 93 s to 1.9 min each on 16 vCPUs.", "Together these used 10 vCPU-hours."]}}